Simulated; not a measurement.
{"formula": "Cu2CdSiSe2S2", "space_group": "Fmm2", "property": "Seebeck coefficient against doping and temperature", "of": {"carriers": "holes"}, "method": {"name": "Boltzmann equation at a constant relaxation time, on HSE06's bands with spin–orbit coupling", "program": "The DFT code and BoltzTraP2 26.3.1", "known_error": "In our only tests with gaps over 1 eV in r²SCAN, on three oxides and TiCoSb, whose gaps reach 2.2 eV, it fell short of all 14 measured coefficients, typically by a third. Our tests had bands that were fitted to HSE06's levels at fewer k-points."}, "notes": ["Each mass is that of one parabolic band with as many holes and the same conductivity or Seebeck coefficient.", "The values without an axis are for grains of all orientations side by side.", "While one sign of carrier conducts, the coefficient depends on how the relaxation time changes with energy, and not on its length. The second set of values has scattering in proportion to the density of states, which in doped crystals missed measurements by more, nearly always falling short, and sometimes had the wrong sign.", "Doping only moves the Fermi level in the static crystal's bands, which is crude at 10²¹ per cm³. Phonon drag and polarons are left out, and whether the crystal can be so doped or so heated isn't calculated.", "The remaining notes are on the crystal's structure and ground state.", "r²SCAN puts Cu's and Ag's filled d levels too high, so such a compound's gap is typically 0.6 to 1.1 eV too narrow, and can close."], "caution": "Some of these results are doubtful; see the notes after them.", "structure": {"cell": {"a": 7.89, "b": 7.926, "c": 10.578}, "sites": [["Cu", "8b", 0.25, 0.25, 0], ["Cd", "4a", 0, 0, 0.2286], ["Si", "4a", 0, 0, 0.7305], ["Se", "8c", 0, 0.2241, 0.8669], ["S", "8d", 0.2169, 0, 0.6061]], "relaxed_in": "r²SCAN", "starting_structure": "a calculated one from the Open Quantum Materials Database"}, "values": {"net_doping_per_cm3": [1e+18, 1e+19, 1e+20, 1e+21], "seebeck_coefficient_microvolt_per_K": {"300 K": [550, 358, 203, 107], "600 K": [722, 524, 334, 170], "900 K": [789, 591, 395, 209]}, "seebeck_coefficient_with_scattering_by_density_of_states_microvolt_per_K": {"300 K": [422, 231, 85, 28], "600 K": [574, 377, 195, 79], "900 K": [668, 470, 279, 126]}, "seebeck_coefficient_by_axis_microvolt_per_K": {"a": {"300 K": [532, 341, 192, 119], "600 K": [721, 524, 336, 174], "900 K": [787, 589, 392, 204]}, "b": {"300 K": [595, 403, 231, 102], "600 K": [741, 543, 350, 179], "900 K": [809, 610, 413, 227]}, "c": {"300 K": [557, 364, 202, 89], "600 K": [708, 510, 319, 156], "900 K": [778, 579, 383, 200]}}, "conductivity_over_relaxation_time_1e18_per_ohm_m_s": {"300 K": [0.031, 0.3, 2.8, 26], "600 K": [0.026, 0.26, 2.5, 24], "900 K": [0.023, 0.23, 2.3, 21]}, "conductivity_over_relaxation_time_by_axis_1e18_per_ohm_m_s": {"a": {"300 K": [0.05, 0.49, 4.2, 38], "600 K": [0.039, 0.39, 3.9, 36], "900 K": [0.035, 0.35, 3.4, 33]}, "b": {"300 K": [0.015, 0.15, 1.6, 17], "600 K": [0.016, 0.16, 1.6, 16], "900 K": [0.016, 0.16, 1.6, 15]}, "c": {"300 K": [0.027, 0.26, 2.5, 21], "600 K": [0.022, 0.22, 2.1, 18], "900 K": [0.018, 0.18, 1.8, 16]}}, "undoped_seebeck_coefficient_microvolt_per_K": {"900 K": -690}, "undoped_seebeck_coefficient_with_scattering_by_density_of_states_microvolt_per_K": {"900 K": -1024}, "undoped_seebeck_coefficient_by_axis_microvolt_per_K": {"a": {"900 K": -565}, "b": {"900 K": -791}, "c": {"900 K": -744}}, "undoped_conductivity_over_relaxation_time_1e18_per_ohm_m_s": {"900 K": 6.4e-05}, "undoped_conductivity_over_relaxation_time_by_axis_1e18_per_ohm_m_s": {"a": {"900 K": 7.3e-05}, "b": {"900 K": 6e-05}, "c": {"900 K": 5.8e-05}}, "undoped_carriers_of_each_sign_per_cm3": {"900 K": 450000000000000.0}, "fermi_level_below_the_valence_band_top_eV": {"300 K": [-0.09, -0.02, 0.05, 0.17], "600 K": [-0.26, -0.14, -0.02, 0.13], "900 K": [-0.47, -0.29, -0.11, 0.09]}, "conductivity_mass_in_electron_masses": {"300 K": [0.92, 0.94, 1.0, 1.1], "600 K": [1.1, 1.1, 1.1, 1.2], "900 K": [1.2, 1.2, 1.3, 1.3]}, "seebeck_mass_in_electron_masses": {"300 K": [1.5, 1.6, 2.1, 3.9], "600 K": [2.9, 2.9, 3.1, 3.7], "900 K": [3.3, 3.3, 3.3, 3.4]}, "highest_power_factor_over_relaxation_time_1e10_W_per_m_K2_s": {"300 K": 29, "600 K": 69, "900 K": 93}, "doping_at_that_power_factor_per_cm3": {"300 K": 1e+21, "600 K": 1e+21, "900 K": 1e+21}, "seebeck_coefficient_at_that_power_factor_microvolt_per_K": {"300 K": 107, "600 K": 170, "900 K": 209}, "gap_of_these_bands_eV": 1.87}, "ground_state": {"method": "r²SCAN", "program": "dft", "energy_above_hull_meV_per_atom": 15, "magnetic_order": "none"}, "notes_on_the_results": {"notes": ["HSE06's levels were calculated at every k-point. A rough fit to them, from r²SCAN's bands, served only to choose the first of those k-points.", "The bands have a gap of 1.87 eV, against a gap of 1.09 eV in r²SCAN with spin–orbit coupling.", "Within 0.3 eV of their top, the valence bands have maxima at Γ (one valley), at Γ (one valley, 0.06 eV lower), at Γ (one valley, 0.13 eV lower), at the zone-boundary point k = (1, 0, 0) (one valley, 0.14 eV lower) and further off at other points. Here k is in the reciprocal axes of the conventional cell. Valleys with a barrier of under 15 meV between them count as one. Where two bands cross, the interpolation can make the crossing look like a valley.", "The sums count the calculated bands' states within 1.2 eV of the band edges, with BoltzTraP2's limit on the Fermi function's argument (fd._FD_XMAX) set to 60. For the second set, our script finds the mean squared velocity at each energy in bins of 0.005 meV, on up to eight randomly shifted k-meshes.", "BoltzTraP2 interpolated the bands from 375 k-points that symmetry leaves distinct, and misses further points near the edges by about 1 meV. As a check, the sums were repeated with those further points in the interpolation, with other random shifts. That changes the given tables of Seebeck coefficients and conductivities by 1% or less, with a coefficient's size taken as at least 86 μV/K and at most 500.", "The undoped values hang on the gap, and the coefficient above all on the assumption that electrons and holes have the same relaxation time. At 900 K they hold only for a perfect crystal, since a real one's defects can outnumber so few carriers. At 300 and 600 K so few carriers cross the gap that they aren't given.", "The highest power factor is sought among the dopings of 10¹⁷ to 10²¹ per cm³ that give the coefficient the carriers' own sign, and leave the Fermi level within 0.5 eV of the gap. At 300, 600 and 900 K it is still rising at one of those limits."]}, "run_times": {"this_property": ["r²SCAN+SOC single point with band energies, 6 runs (8 atoms, 4×4×4 k-mesh): from 12 s (bands at 14 k-points) to 30 s (bands at 86 k-points) on 16 vCPUs (AMD EPYC), summing to 2.2 min.", "r²SCAN+SOC single point with band energies, 3 runs (8 atoms, 4×4×4 k-mesh): from 24 s (bands at 4 k-points) to 30 s (bands at 8 k-points) on 4 vCPUs (AMD EPYC), summing to 79 s.", "Gaussian-process model of a hybrid's correction to the bands, 4 runs: 2 to 3 s each on 4 vCPUs (Intel Xeon), summing to 11 s.", "HSE06+SOC single point with band energies, 3 runs (8 atoms, 3×3×3 k-mesh, light settings): from 81 s (bands at 13 k-points) to 2.4 min (bands at 18 k-points) on 16 vCPUs (AMD EPYC), summing to 5.3 min.", "HSE06+SOC single point with band energies, 3 runs (8 atoms, 3×3×3 k-mesh, light settings): from 14 min to 23 min (both of those: bands at 135 k-points) on 16 vCPUs (Intel Xeon), summing to 54 min.", "BoltzTraP2, band interpolation and Boltzmann transport, 2 runs (8 atoms, 12 bands): 47 s (375 irreducible k-points) and 47 s (399 irreducible k-points) on 4 vCPUs (Intel Xeon).", "BoltzTraP2, band interpolation and search for valleys (8 atoms, 12 bands, 375 irreducible k-points): 20 s on 4 vCPUs (Intel Xeon).", "Together these used 17 vCPU-hours."]}}